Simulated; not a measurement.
{"formula": "NH4PO2N2H4", "space_group": "P2_1/c", "property": "orbital make-up of the electronic states", "method": {"name": "r²SCAN+rVV10, with Löwdin's projections of the states", "program": "our DFT code", "known_error": "In our tests on 61 crystals, our DFT code and VASP agreed within 0.05 eV on a centre and 1 point on a share nine times in ten, but another choice of orbitals often changes a share by 10 to 60% of itself, and typically moves a centre by 0.1 eV, or by 0.3 for an early metal's d and 0.7 for a metal's p."}, "notes": ["Our DFT code projects the states on free atoms' orbitals, made orthogonal by Löwdin's method, and our own script averages over energy, so counts and shares are approximate.", "A shell's centre is the mean energy of the middle 80% of its filled states, over all its element's atoms, and its marks are the means around their 10% and 90% points. Its count includes its share of the bonds, so a formally empty shell has one too.", "What a shell has below the lowest energy that is counted, as in the 2s bands of N, O and F, is left out, so its count can be short.", "Energies are from the valence-band top, and states are counted down to −12 eV. A shell may have gaps between its marks, so its centre is a mean and needn't be a level. Weight in a distant band can pull a mark far out, and the centre too.", "The shares of the highest filled and the lowest empty state are means over any states that are degenerate with them. Those within 0.3 eV can differ, since a flatter band nearby can outweigh that state.", "The remaining notes are on the crystal's structure and ground state.", "In a crystal of molecules, the gap in r²SCAN+rVV10 was typically 35 to 45% narrower than by G₀W₀ in our tests."], "caution": "Some of these results are doubtful; see the notes after them.", "structure": {"cell": {"a": 6.895, "b": 8.223, "c": 8.935, "beta": 112.26}, "sites": [["P", "4e", 0.2043, 0.1621, 0.4272], ["O", "4e", 0.0283, 0.7037, 0.1319], ["O", "4e", 0.3444, 0.1937, 0.9379], ["N", "4e", 0.2304, 0.0299, 0.2958], ["N", "4e", 0.2396, 0.6307, 0.4597], ["N", "4e", 0.2947, 0.0724, 0.6085], ["H", "4e", 0.1274, 0.5641, 0.7601], ["H", "4e", 0.1579, 0.6789, 0.5254], ["H", "4e", 0.1614, 0.6607, 0.3388], ["H", "4e", 0.2096, 0.5276, 0.1144], ["H", "4e", 0.2527, 0.5054, 0.469], ["H", "4e", 0.3088, 0.1472, 0.7033], ["H", "4e", 0.381, -0.0085, 0.3222], ["H", "4e", 0.3927, 0.6751, 0.5002]], "relaxed_in": "r²SCAN+rVV10", "starting_structure": "a calculated one from the Materials Project"}, "values": {"filled_shells": {"P 3p": {"electrons_per_atom": 1.2, "centre_eV": -5.39, "lower_mark_eV": -7.3, "upper_mark_eV": -2.7}, "O 2p": {"electrons_per_atom": 5.0, "centre_eV": -2.4, "lower_mark_eV": -6.0, "upper_mark_eV": -0.8}, "N 2p": {"electrons_per_atom": 4.4, "centre_eV": -4.97, "lower_mark_eV": -7.7, "upper_mark_eV": -0.6}, "H 1s": {"electrons_per_atom": 0.5, "centre_eV": -6.83, "lower_mark_eV": -8.0, "upper_mark_eV": -4.9}}, "shares_within_0.3_eV_of_the_valence_band_top_percent": {"N 2p": 62, "O 2p": 34, "H 1s": 1, "the rest": 4}, "shares_within_0.3_eV_of_the_conduction_band_bottom_percent": {"H 1s": 52, "N 2p": 2, "P 3p": 1, "O 2p": 1, "the rest": 45}, "shares_of_the_highest_filled_state_percent": {"N 2p": 63, "O 2p": 34, "the rest": 3}, "shares_of_the_lowest_empty_state_percent": {"H 1s": 52, "N 2p": 1, "P 3p": 1, "the rest": 46}}, "ground_state": {"method": "r²SCAN+rVV10", "program": "our DFT code", "energy_above_hull_meV_per_atom": 0, "magnetic_order": "none"}, "notes_on_the_results": {"notes": ["The rest of the states lies in shells that aren't named, such as most elements' outer s, or in no orbital, as between the atoms. At the conduction-band bottom it is so large that the named shells are a poor description."]}, "run_times": {"this_property": ["Our DFT code, r²SCAN+rVV10 single point with density of states (56 atoms, 36 k-points, 441-point k-mesh for the density of states): 61 s on 16 vCPUs (AMD EPYC)."]}}